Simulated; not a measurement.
{"fragment": "Cu(CH3N(CH3)CH2C(CH3)O)(dmap)", "formula": "CuC10H23N2O2", "abbreviations": {"dmap": "1-dimethylamino-2-propoxide, C5H12NO"}, "face": "θ-CuAl₂(101)", "about": "Part of a network of reactions for the thermal atomic layer deposition of CuAl2 on itself. The slab was cut from the crystal at rev-vdW-DF2's lattice (a = 6.044, c = 4.870 Å), and is 6.3 Å thick, with its lowest 42% of atoms held and Al and Cu outermost. In rev-vdW-DF2 its surface energy is 20% above that of the lowest face that was tried, (001), at chemical potentials midway between those of the film's equilibria with its two neighbouring solids. In rev-vdW-DF2's tests of this slab with Cl, CO and an adatom, a finer k-mesh than the energies' moved an energy of adsorption by up to 0.03 eV (2.5%), a wider cell (where the site was the same) by 0.01 eV (1.1%), and more held layers by 0.11 eV (10.4%), where the percentages are of those energies' mean size. By rev-vdW-DF2's static energies this ending would take up more Al even at the film's Al-poor limit, so a lone fragment here binds to a face that would probably be partly covered. The film is taken to be this form of the crystal, though it may grow in another, or be amorphous.", "method": "Plane-wave PAW DFT. rev-vdW-DF2 made the structures and vibrations, from starts that learned potentials proposed, and r²SCAN+rVV10, optB88-vdW and RPBE are single points on those structures. optB88-vdW is close kin to rev-vdW-DF2, so their agreement shows little, and RPBE has no dispersion, so it binds large fragments too weakly. A star marks what is adsorbed. Each fragment is alone in its cell on a clean face, where a film that grows is crowded and rough. Energies are electronic, with no zero-point energy unless they say so. The slab is Al64Cu32, with its lowest 40 atoms held, in a cell of 1.88 nm² by 25 Å, with a dipole correction. Its k-mesh is 2×2 shifted for structures and 2×2 shifted for energies, which are extrapolated from a Gaussian smearing of 0.2 eV. Each energy had a search for lower electronic states. rev-vdW-DF2's also tested for a magnet, and the other methods have spin only where it found one. Free molecules and solids were relaxed in rev-vdW-DF2 too, in cells and meshes of their own, and each method has one cutoff for them and the slab. Atoms count as bonded within 1.22 times the sum of their covalent radii plus 0.1 Å, and hollows of different stacking aren't told apart. Wavenumbers are with the slab held still, so by the reduced mass the stretch of a bond to one of its atoms is too low, by up to about half where that atom is much the lighter.", "search": "The learned potential PET-MAD relaxed 112 starts, which were made by docking it at random sites. It then tried 96 changes to the lowest. Another learned potential relaxed 144 more starts. DFT relaxed 5 of the proposed structures. Its state came from none of those searches' starts, but from a second search or a saddle's descent.", "known_errors": ["Against 9 binding energies of H, O and small molecules on Ru, Rh and Ir, derived from measurements, the mean absolute error was 0.33 eV (29% of the mean size) in rev-vdW-DF2, 0.49 (43%) in r²SCAN+rVV10, 0.33 (29%) in optB88-vdW and 0.29 (25%) in RPBE. In rev-vdW-DF2, all of them were too strong. RPBE's error is mostly that of NH₃ and two alkanes, which it binds too weakly or not at all. In rev-vdW-DF2, 7 differences between them of over 0.2 eV (0.61 on average) were 25% off, and 100% had the right sign. So rev-vdW-DF2 missed our pass mark (0.2 eV and 25%, with differences under 50% off and 85% right in sign). Trends between faces are barely tested. No measured case had a halogen, a precursor or a large ligand, or was on Mo or a compound.", "In all 26 whole reactions that were checked against tabulated enthalpies (of metal halides, carbonyls and RuO₄), all four methods put the way from the gaseous precursor to the film too far uphill, by a mean 1.6 to 1.9 eV a molecule (47% to 57% of the mean size). Their spread doesn't show this error, and how it's shared among the steps is unknown.", "A random 75 early fragments were searched again, about three times as hard and from another seed. In rev-vdW-DF2 that found a state over 0.1 eV lower (3% of a mean formation energy) in 6 of them, by at most 0.8 eV. The larger ones among them had had about 50 to 65 starts on PET-MAD, where later ones have 112."], "first_starts_that_became_something_else_on_PET-MAD": {"Cu(dmap)* + CH3N(CH3)CH2C(CH3)O*": 20, "Cu(CH3N(CH3)CH2C(CH3)O)* + dmap*": 16, "Cu(CH3N(CH3)CH2CH(CH3)OC(CH3)(O)CH2N(CH3)CH3)*": 3}, "formation_energy_eV": {"reaction": "Cu(solid) + 10 CH4(g) + 2 H2O(g) + 2 NH3(g) → Cu(CH3N(CH3)CH2C(CH3)O)(dmap)* + 13.5 H2(g)", "rev-vdW-DF2": 7.19, "r²SCAN+rVV10": 7.91, "optB88-vdW": 6.77, "RPBE": 11.81, "range": "5.04 eV, 60% of their mean size (1.14 eV without RPBE)", "signs": "agree"}, "in_rev-vdW-DF2": {"bonded": "Cu to 2 Al and 1 Cu; O to 1 Al (×2); C to 1 Cu; N to 1 Al", "bonds_to_the_slab_Å": {"Cu1–Cu(s)": [2.4], "Cu1–Al(s)": [2.42, 2.76], "O8–Al(s)": [1.77], "C25–Cu(s)": [2.08], "O26–Al(s)": [1.82], "N30–Al(s)": [2.08]}, "own_bonds_Å": {"C2–C6": 1.53, "C6–O8": 1.42, "C6–C9": 1.53, "Cu1–N12": 2.04, "C9–N12": 1.49, "N12–C13": 1.48, "N12–C17": 1.48, "C21–C25": 1.53, "Cu1–O26": 2.14, "C25–O26": 1.45, "C25–C27": 1.52, "C27–N30": 1.5, "N30–C31": 1.49, "N30–C35": 1.49}, "bader_charge_e": -1.89, "bader_charges_e": {"Cu1": 0.1, "C2": 0.01, "C6": 0.54, "O8": -1.34, "C9": 0.3, "N12": -0.94, "C13": 0.3, "C17": 0.29, "C21": 0.01, "C25": 0.27, "O26": -1.3, "C27": 0.28, "N30": -1.13, "C31": 0.27, "C35": 0.26}, "work_function_eV": {"clean": 4.58, "with_it": 3.24}, "d_band_centre_of_the_bonded_atoms_when_clean_eV": -3.3, "largest_move_of_a_slab_atom_Å": 0.27, "poses_and_their_eV_above_it_on_the_structures_mesh": [["Cu to 2 Al and 1 Cu; O to 1 Al (×2); C to 1 Cu; N to 1 Al", 0.0], ["Cu to 2 Al and 1 Cu; O to 2 Al; C to 1 Al; O to 1 Al and 1 Cu", 0.14], ["Cu to 1 Al and 1 Cu; O to 1 Al and 1 Cu (×2); C to 1 Al", 0.35], ["Cu to 2 Al and 1 Cu; O to 1 Al; C to 1 Al; O to 1 Al and 1 Cu", 0.39], ["Cu to 1 Al and 1 Cu; O to 1 Al (×2); C to 1 Al", 0.44]], "structure_Å": "Cu1 0.00 0.00 1.65; C2 1.41 4.25 3.19; H3 0.43 4.60 3.54; H4 2.12 4.30 4.03; H5 1.76 4.94 2.41; C6 1.31 2.83 2.64; H7 2.32 2.51 2.31; O8 0.41 2.76 1.55; C9 0.81 1.89 3.75; H10 -0.25 2.14 3.94; H11 1.38 2.08 4.68; N12 0.88 0.44 3.44; C13 0.18 -0.31 4.50; H14 0.65 -0.13 5.49; H15 0.22 -1.38 4.28; H16 -0.87 0.01 4.54; C17 2.29 -0.01 3.39; H18 2.79 0.21 4.36; H19 2.32 -1.09 3.20; H20 2.83 0.50 2.58; C21 -3.53 0.85 2.57; H22 -3.10 1.73 2.08; H23 -4.58 1.08 2.84; H24 -2.96 0.70 3.52; C25 -3.42 -0.39 1.68; O26 -2.04 -0.53 1.27; C27 -3.87 -1.56 2.55; H28 -4.94 -1.43 2.75; H29 -3.33 -1.55 3.52; N30 -3.68 -2.94 1.98; C31 -4.68 -3.86 2.59; H32 -5.70 -3.54 2.31; H33 -4.52 -4.88 2.21; H34 -4.58 -3.84 3.69; C35 -2.32 -3.45 2.30; H36 -1.56 -2.79 1.86; H37 -2.21 -4.46 1.90; H38 -2.19 -3.48 3.40; Al(s) -1.70 -0.32 -0.50; Cu(s) 0.49 1.01 -0.48; Al(s) 1.00 -1.37 -0.08; Al(s) 0.33 3.65 0.01; Cu(s) -4.41 -0.44 -0.14; Al(s) -3.98 -2.91 -0.08"}, "run_times": ["a search for a fragment's poses with the learned potential PET-MAD (134 atoms): 1,637 s on 16 vCPUs (AMD EPYC).", "relaxations with a learned potential, and not DFT (134 atoms): 27 s on one shared H100.", "rev-vdW-DF2 relaxation of a slab, 6 runs (96 to 134 atoms): 142 to 1,136 s each on 16 vCPUs (AMD EPYC, AMD EPYC 9755, Intel Xeon).", "rev-vdW-DF2 single point on a slab, with a search for lower electronic states, 3 runs (96 to 134 atoms): 40 to 311 s each on 16 vCPUs (AMD EPYC 9755, Intel Xeon).", "r²SCAN+rVV10 single point on a slab, with a search for lower electronic states, 2 runs (96 to 134 atoms): 136 to 277 s each on 16 vCPUs (AMD EPYC 9755, Intel Xeon).", "optB88-vdW single point on a slab, with a search for lower electronic states, 2 runs (96 to 134 atoms): 31 to 106 s each on 16 vCPUs (AMD EPYC, AMD EPYC 9755).", "RPBE single point on a slab, with a search for lower electronic states, 2 runs (96 to 134 atoms): 27 to 84 s each on 16 vCPUs (AMD EPYC, AMD EPYC 9755).", "rev-vdW-DF2 force constants of an adsorbate by finite differences in the DFT code, 7 runs (134 atoms): 1,270 to 2,055 s each on 16 vCPUs (AMD EPYC 9755, Intel Xeon 6975P-C)."]}